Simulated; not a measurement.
{"formula": "BaSr4Ni", "space_group": "C2/c", "property": "Bader charges", "method": {"name": "r²SCAN, with Bader's analysis of the density", "program": "our DFT code", "known_error": "In our tests on over 100 crystals, our DFT code's and VASP's mean charges of an element differed by 0.01 e in the median, and by about 0.3 e at most, in perchlorates, where our DFT code's match a calculation with all the electrons."}, "notes": ["Sites are numbered by element in the order of the structure's list, and are given only where an element's atoms differ by 0.05 e or more.", "A Bader charge is not an oxidation state: in a salt it's usually smaller, and in an alloy it also counts how the atoms share the space.", "Our own script averages the atoms' charges, and gives any maximum of the density on a bond between two like atoms of a non-metal or metalloid to those atoms.", "The remaining notes are on the crystal's structure and ground state.", "r²SCAN can give a metal moments that are too large, or that the real one lacks, and can choose the wrong order."], "caution": "Some of these results are doubtful; see the notes after them.", "values": {"mean_charges_e": null}, "structure": {"cell": {"a": 19.471, "b": 7.453, "c": 8.307, "beta": 106.62}, "sites": [["Ba", "4e", 0, 0.0851, 0.25], ["Sr", "8f", 0.1066, 0.4113, 0.9493], ["Sr", "8f", 0.2048, 0.072, 0.6624], ["Ni", "4c", 0.25, 0.25, 0]], "relaxed_in": "r²SCAN", "starting_structure": "a calculated one from the Alexandria database"}, "ground_state": {"method": "r²SCAN", "program": "our DFT code", "energy_above_hull_meV_per_atom": 50, "magnetic_order": "ferromagnetic"}, "notes_on_the_results": {"notes": ["A run for this analysis departs from the ground state's: a moment differs by 0.17 μB. So one of the two isn't converged, or they are in different states. For that reason its figures, which follow, don't count as the crystal's values.", "Bader charges, in e, as each element's mean: Ba +0.19, Sr +0.60 and Ni −2.61.", "Where an element's atoms differ, their charges by site are: Sr1 +0.35 and Sr2 +0.86.", "The atoms' regions have mean volumes, in Å³, of: Ba 59.6, Sr 42.5 and Ni 59.3."]}, "run_times": {"this_property": ["Our DFT code, r²SCAN single point with Bader charges, 2 runs (12 atoms, 200 k-points, spin-polarised): 4.9 to 5.8 min each on 16 vCPUs (AMD EPYC)."]}}